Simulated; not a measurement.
{"formula": "LaAuSn2", "space_group": "Immm", "property": "Mössbauer parameters", "of": {"nucleus": "197Au"}, "method": {"name": "r²SCAN", "program": "dft", "known_error": "Those of linear gold(I) were 11 to 38% too small, and those of square-planar gold(III) up to 1.9 mm/s off, most of all where the measured one is near zero."}, "notes": ["Spin–orbit coupling is left out, which can move the gradients at and beside Au and Sn. In our tests it moved some heavy elements' by next to nothing, and Bi's in Bi₂Se₃ by over half.", "The line was fitted to shifts from −1.47 to +2.45 mm/s, so one outside that range may be further off.", "The remaining notes are on the crystal's structure and ground state.", "r²SCAN puts grey tin, the reference for Sn, about 0.1 eV per atom too far below white tin, the metal (against the real difference in Mehl et al., arXiv:2010.07168). So a metal's formation energy can be about 0.1 eV too high for each Sn atom, as our fit to measured intermetallics also finds, with a wide scatter. That changes its energy above the hull only where elemental Sn is a competing phase."], "structure": {"cell": {"a": 4.734, "b": 9.55, "c": 18.657}, "sites": [["La", "4g", 0, 0.246, 0], ["La", "4i", 0, 0, 0.2002], ["Au", "8l", 0, 0.254, 0.3537], ["Sn", "4i", 0, 0, 0.4246], ["Sn", "4j", 0.5, 0, 0.0744], ["Sn", "8l", 0, 0.3461, 0.1963]], "relaxed_in": "r²SCAN", "starting_structure": "a calculated one from the Alexandria database"}, "values": {"sites": {"Au": {"isomer_shift_mm_per_s": null, "quadrupole_splitting_mm_per_s": 0.59, "Vzz_1e21_V_per_m2": 5.5, "asymmetry": 0.15, "Vzz_axis": "at 79° to its shortest bond (to Sn)"}}}, "ground_state": {"method": "r²SCAN", "program": "dft", "energy_above_hull_meV_per_atom": 45, "magnetic_order": "none"}, "notes_on_the_results": {"notes": ["The parameters are for atoms at rest. Velocities are for the γ ray of 77.3 keV. The splitting has the sign of eQVzz, for the ground level's tabulated quadrupole moment Q of +547 mb (Stone, IAEA, INDC(NDS)-0833, 2021).", "At Au the isomer shift comes out as +2.55 mm/s.", "By Löwdin's projections in the DFT code, Au's d orbitals hold 9.59 electrons, and dxy + dx²−y² − (dxz + dyz)/2 − dz² is −0.02, with z along the axis of Vzz. These counts move charge from anions to cations, so they compare only between sites with like neighbours, and to about 0.03 electron. A positive imbalance makes Vzz more positive, but uneven p orbitals, which aren't counted, often outweigh it.", "The isomer shift is against a source in Pt, from the density at the nucleus by a straight line that is fitted to the measured shifts of 12 sites. It misses those by nearly a fifth of their range, so the shift isn't given as a value.", "The remaining notes are on the crystal's structure and ground state.", "Another structure of this formula, one from Alexandria in space group P2_1/m, lies 33 meV per atom below the crystal."]}, "run_times": {"this_property": ["r²SCAN single point with electric field gradients (16 atoms, 540 k-points): 6.6 min on 4 vCPUs (Intel Xeon).", "r²SCAN single point with electric field gradients on a coarser k-mesh as a check (16 atoms, 288 k-points): 59 s on 4 vCPUs (Intel Xeon).", "r²SCAN single point (16 atoms, 288 k-points): 30 s on 16 vCPUs (Intel Xeon).", "Together these used 38 vCPU-minutes."]}}